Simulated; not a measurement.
{"formula": "RbNdTa2O7", "space_group": "P4/mmm", "property": "Seebeck coefficient against doping and temperature", "of": {"carriers": "electrons"}, "method": {"name": "Boltzmann equation at a constant relaxation time, on r²SCAN's bands with spin–orbit coupling", "program": "VASP 6.6.1 and BoltzTraP2 26.3.1", "known_error": "In our only tests with gaps over 1 eV in r²SCAN, on three oxides and TiCoSb, whose gaps reach 2.2 eV, it fell short of all 14 measured coefficients, typically by a third."}, "notes": ["The bands are VASP's, with its own PAW files, since our DFT code can't give spin–orbit coupling with the PAW files that we made to hold 4f in the core. So their gap without the coupling can differ from the ground state's.", "BoltzTraP2 interpolated the bands from 205 k-points that symmetry leaves distinct, and misses further points near the edges by about 1 meV.", "Each mass is that of one parabolic band with as many electrons and the same conductivity or Seebeck coefficient.", "While one sign of carrier conducts, the coefficient depends on how the relaxation time changes with energy, and not on its length. The second set of values has scattering in proportion to the density of states, which in doped crystals missed measurements by more, nearly always falling short, and sometimes had the wrong sign.", "The highest power factor is sought among the dopings of 10¹⁷ to 10²¹ per cm³ that give the coefficient the carriers' own sign, and leave the Fermi level within 0.5 eV of the gap.", "Doping only moves the Fermi level in the static crystal's bands, which is crude at 10²¹ per cm³. Phonon drag and polarons are left out, and whether the crystal can be so doped or so heated isn't calculated.", "The remaining notes are on the crystal's structure and ground state.", "Nd is calculated as trivalent, with its 4f electrons held in the core, so their moment and levels are left out. Its PAW file is pslibrary's, regenerated with an added f projector that was set by agreement with VASP.", "The gap in r²SCAN is usually too narrow, but the 4f levels that are left out, above all Pr's and Tb's, can really lie inside a wide gap, and make the real one narrower still.", "The ground state's values with spin–orbit coupling are our DFT code's without it, plus the changes that VASP finds in r²SCAN, since our DFT code can't add it with our PAW files that hold 4f electrons in the core."], "caution": "Some of these results are doubtful; see the notes after them.", "structure": {"cell": {"a": 3.864, "c": 11.187}, "sites": [["Rb", "1a", 0, 0, 0], ["Nd", "1b", 0, 0, 0.5], ["Ta", "2h", 0.5, 0.5, 0.2985], ["O", "1d", 0.5, 0.5, 0.5], ["O", "2h", 0.5, 0.5, 0.1388], ["O", "4i", 0, 0.5, 0.3381]], "relaxed_in": "r²SCAN", "starting_structure": "a calculated one from the Open Quantum Materials Database"}, "values": {"net_doping_per_cm3": [1e+18, 1e+19, 1e+20, 1e+21], "seebeck_coefficient_microvolt_per_K": {"300 K": [-473, -274, -89, -21], "600 K": [-544, -346, -158, -41], "900 K": [-595, -397, -207, -60]}, "seebeck_coefficient_with_scattering_by_density_of_states_microvolt_per_K": {"300 K": [-465, -267, -75, -16], "600 K": [-517, -318, -120, -32], "900 K": [-554, -356, -160, -45]}, "seebeck_coefficient_by_axis_microvolt_per_K": {"a": {"300 K": [-473, -274, -89, -21], "600 K": [-544, -346, -158, -41], "900 K": [-595, -397, -207, -60]}, "c": {"300 K": [-379, -182, -38, -44], "600 K": [-485, -292, -160, -98], "900 K": [-622, -431, -285, -223]}}, "conductivity_over_relaxation_time_1e18_per_ohm_m_s": {"300 K": [0.054, 0.54, 5.2, 41], "600 K": [0.052, 0.52, 5.0, 41], "900 K": [0.05, 0.5, 4.8, 40]}, "conductivity_over_relaxation_time_by_axis_1e18_per_ohm_m_s": {"a": {"300 K": [0.081, 0.81, 7.9, 62], "600 K": [0.078, 0.78, 7.6, 62], "900 K": [0.075, 0.74, 7.3, 61]}, "c": {"300 K": [2.3e-07, 1.9e-06, 6.6e-06, 0.00016], "600 K": [1.1e-07, 1.1e-06, 7.3e-06, 0.00017], "900 K": [9.7e-08, 9.6e-07, 8.9e-06, 0.00022]}}, "fermi_level_above_the_conduction_band_bottom_eV": {"300 K": [-0.09, -0.03, 0.08, 0.42], "600 K": [-0.22, -0.1, 0.06, 0.42], "900 K": [-0.37, -0.19, 0.02, 0.41]}, "conductivity_mass_in_electron_masses": {"300 K": [0.52, 0.52, 0.54, 0.68], "600 K": [0.54, 0.54, 0.56, 0.69], "900 K": [0.57, 0.57, 0.58, 0.7]}, "seebeck_mass_in_electron_masses": {"300 K": [0.85, 0.83, 0.67, 0.68], "600 K": [0.74, 0.74, 0.71, 0.69], "900 K": [0.73, 0.73, 0.73, 0.68]}, "highest_power_factor_over_relaxation_time_1e10_W_per_m_K2_s": {"300 K": 5.3, "600 K": 13, "900 K": 23}, "doping_at_that_power_factor_per_cm3": {"300 K": 4e+19, "600 K": 2e+20, "900 K": 3e+20}, "seebeck_coefficient_at_that_power_factor_microvolt_per_K": {"300 K": -164, "600 K": -105, "900 K": -136}, "gap_of_these_bands_eV": 2.61}, "ground_state": {"method": "r²SCAN", "program": "our DFT code", "energy_above_hull_meV_per_atom": 42, "magnetic_order_without_4f_moments": "none"}, "notes_on_the_results": {"notes": ["The bands have a gap of 2.61 eV, against a gap of 2.65 eV without spin–orbit coupling. The 4f electrons of Nd are held in the core. That leaves out their moments, which would scatter the carriers, and their levels, which may lie in the gap and trap them.", "Within 0.3 eV of their bottom, the conduction bands have minima at Γ (one valley) and at Z (one valley, 0.18 eV higher). Valleys with a barrier of under 15 meV between them count as one.", "The values without an axis are for grains of all orientations side by side. It can conduct under 5% as well along c as it does at best, so the coefficient there is of little use."]}, "run_times": {"this_property": ["VASP, r²SCAN single point, 2 runs (11 atoms): 74 s (32 k-points, light settings) and 2.2 min (128 k-points) on 4 vCPUs (AMD EPYC).", "VASP, r²SCAN single point with band energies (11 atoms, 50 k-points, bands at 80 k-points): 4.8 min on 4 vCPUs (AMD EPYC).", "VASP, r²SCAN+SOC single point with band energies, 3 runs (11 atoms, 50 k-points): from 7.4 min (bands at 72 k-points) to 22 min (bands at 133 k-points) on 16 vCPUs (AMD EPYC), summing to 39 min.", "BoltzTraP2, band interpolation and Boltzmann transport (11 atoms, 7 bands, 205 irreducible k-points): 5 s on 4 vCPUs (AMD EPYC).", "BoltzTraP2, band interpolation and search for valleys (11 atoms, 7 bands, 205 irreducible k-points): 3 s on 4 vCPUs (AMD EPYC).", "Together these used 11 vCPU-hours."]}}